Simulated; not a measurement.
{"formula": "Gd2VZnAs2O2", "space_group": "P-4m2", "property": "plasma frequency and Fermi velocity", "method": {"name": "r²SCAN", "program": "The DFT code and BoltzTraP2 26.3.1", "known_error": "In our tests on 28 metals, its plasma frequencies missed the measured ones by 13% in the median and were mostly too high, most of all in the magnets Fe and FeSn, at 1.7 and 2.6 times the measured."}, "notes": ["BoltzTraP2 interpolated the bands from 648 irreducible k-points. The sums over the Fermi surface are at 300 K, without spin–orbit coupling, averaged over magnetic domains. The plasma frequency is Drude's, unscreened. All electrons are taken to have one mean free path λ, which isn't calculated. Correlations that make electrons heavier are left out.", "These are the figures of the magnetic order that is given, and can change much with that order.", "The remaining notes are on the crystal's structure and ground state.", "r²SCAN can give a metal moments that are too large, or that the real one lacks, and can choose the wrong order."], "caution": "The crystal's structure or ground state is in some doubt; see the notes after the results.", "values": {"plasma_frequency_eV": 1.84, "rms_fermi_velocity_1e5_m_per_s": 2.73, "resistivity_times_mean_free_path_1e-16_ohm_m2": 43.5, "lowest_plasma_frequency_eV": 0.56, "highest_plasma_frequency_eV": 2.22, "resistivity_times_mean_free_path_along_best_axis_1e-16_ohm_m2": 30.4, "resistivity_times_mean_free_path_along_worst_axis_1e-16_ohm_m2": 312, "spin_polarisation_of_current_percent": 96}, "structure": {"cell": {"a": 3.977, "c": 8.901}, "sites": [["Gd", "2g", 0, 0.5, 0.3744], ["V", "1a", 0, 0, 0], ["Zn", "1b", 0.5, 0.5, 0], ["As", "2g", 0, 0.5, 0.8224], ["O", "1c", 0.5, 0.5, 0.5], ["O", "1d", 0, 0, 0.5]], "relaxed_in": "r²SCAN", "starting_structure": "a calculated one from the Open Quantum Materials Database"}, "ground_state": {"method": "r²SCAN", "program": "dft", "energy_above_hull_meV_per_atom": 56, "magnetic_order": "ferrimagnetic", "kind_of_order_is_decided_in_this_method": false}, "notes_on_the_results": {"notes": ["The plasma frequency is 2.22 eV in the ab plane and 0.56 along c, with a root mean square of 1.84.", "The resistivity times λ is 30.4 × 10⁻¹⁶ Ω m² in the ab plane and 312 along c, with a harmonic mean of 43.5.", "The mean plasma frequency is 1.82 eV for the majority spin and 0.27 eV for the minority spin, which add in squares. In these sums the two spins have 0.27 and 0.04 states per eV and atom, with root-mean-square velocities of 2.88 and 1.17 × 10⁵ m/s. With one relaxation time, the current's spin polarisation is 96%, in favour of the majority spin.", "The remaining notes are on the crystal's structure and ground state.", "The magnetic order is undecided, since the lowest states are too close to rank with confidence.", "In its magnetic order, a distortion shifts atoms by up to 0.03 Å, which is averaged out in the structure that is given."]}, "run_times": {"this_property": ["r²SCAN single point with band energies, 5 runs (8 atoms, 800 k-points, spin-polarised): from 41 s (bands at 255 k-points) to 2.0 min (bands at 648 k-points) on 16 vCPUs (Intel Xeon), summing to 5.6 min.", "BoltzTraP2, band interpolation and Boltzmann transport, 3 runs (8 atoms, 6 bands): from 2 s (100 irreducible k-points) to 3 s (648 irreducible k-points) on 4 vCPUs (Intel Xeon), summing to 7 s.", "Together these used 90 vCPU-minutes."]}}